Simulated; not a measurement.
{"formula": "Eu4PdPt3", "space_group": "Pmm2", "property": "plasma frequency and Fermi velocity", "method": {"name": "r²SCAN", "program": "The DFT code and BoltzTraP2 26.3.1", "known_error": "In our tests on 28 metals, its plasma frequencies missed the measured ones by 13% in the median and were mostly too high, most of all in the magnets Fe and FeSn, at 1.7 and 2.6 times the measured."}, "notes": ["BoltzTraP2 interpolated the bands from 195 irreducible k-points. The sums over the Fermi surface are at 300 K, without spin–orbit coupling. The plasma frequency is Drude's, unscreened. All electrons are taken to have one mean free path λ, which isn't calculated. Correlations that make electrons heavier are left out.", "These are the figures of the magnetic order that is given, and can change much with that order.", "The remaining notes are on the crystal's structure and ground state.", "r²SCAN puts Eu's filled 4f levels too high, which narrows the gap of a compound of divalent Eu or closes it, and its volume can be 5% too small. It also binds trivalent Eu too weakly, by about 0.6 eV for each Eu atom beyond its usual error, in our test against measurement.", "r²SCAN can choose the wrong magnetic order in a metal."], "caution": "The crystal's structure or ground state is in some doubt; see the notes after the results.", "values": {"plasma_frequency_eV": 2.22, "rms_fermi_velocity_1e5_m_per_s": 1.93, "resistivity_times_mean_free_path_1e-16_ohm_m2": 34.6, "lowest_plasma_frequency_eV": 1.92, "highest_plasma_frequency_eV": 2.62, "resistivity_times_mean_free_path_along_best_axis_1e-16_ohm_m2": 25.1, "resistivity_times_mean_free_path_along_worst_axis_1e-16_ohm_m2": 45.8, "spin_polarisation_of_current_percent": -47}, "structure": {"cell": {"a": 4.019, "b": 4.407, "c": 10.999}, "sites": [["Eu", "1a", 0, 0, 0], ["Eu", "1b", 0, 0.5, 0.277], ["Eu", "1c", 0.5, 0, 0.4944], ["Eu", "1d", 0.5, 0.5, 0.7764], ["Pd", "1a", 0, 0, 0.7163], ["Pt", "1b", 0, 0.5, 0.5561], ["Pt", "1c", 0.5, 0, 0.2189], ["Pt", "1d", 0.5, 0.5, 0.0543]], "relaxed_in": "r²SCAN", "starting_structure": "a guess, made by putting other elements into another crystal's structure, and relaxing or resizing it with learned potentials"}, "ground_state": {"method": "r²SCAN", "program": "dft", "energy_above_hull_meV_per_atom": 1, "magnetic_order": "ferromagnetic"}, "notes_on_the_results": {"notes": ["The plasma frequency is 2.62 eV along b, 2.05 along c and 1.92 along a, with a root mean square of 2.22.", "The resistivity times λ is 25.1 × 10⁻¹⁶ Ω m² along b, 39.9 along c and 45.8 along a, with a harmonic mean of 34.6.", "The mean plasma frequency is 1.15 eV for the majority spin and 1.90 eV for the minority spin, which add in squares. In these sums the two spins have 1.15 and 0.07 states per eV and atom, with root-mean-square velocities of 1.03 and 6.86 × 10⁵ m/s. With one relaxation time, the current's spin polarisation is 47%, in favour of the minority spin.", "The remaining notes are on the crystal's structure and ground state.", "Spin–orbit coupling takes the ground state's density of states at the Fermi level from 1.21 to 1.97 per eV per atom. So large a change may come from a sharp peak, and is then unreliable."]}, "run_times": {"this_property": ["r²SCAN single point with band energies, 3 runs (8 atoms, 504 k-points, spin-polarised): from 60 s (bands at 80 k-points) to 2.4 min (bands at 320 k-points) on 16 vCPUs (Intel Xeon), summing to 5.1 min.", "BoltzTraP2, band interpolation and Boltzmann transport, 2 runs (8 atoms, 35 bands): 22 s (80 irreducible k-points) and 24 s (195 irreducible k-points) on 4 vCPUs (Intel Xeon).", "Together these used 85 vCPU-minutes."]}}